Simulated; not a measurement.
{"formula": "AgAlO2", "space_group": "Pna2_1", "property": "point defect", "of": {"defect": "interstitial Ag"}, "method": {"name": "HSE06 supercell at one k-point, with the atoms held where r²SCAN left them after a search in PBEsol, and corrected for its size", "program": "VASP 6.6.1, with our DFT code for the band gap and the permittivities, and pydefect 0.10.1 for the correction", "known_error": "This sort of defect wasn't checked systematically, but donors' levels deeper than 0.1 eV were 0.3 eV from measured ones on average, and anion vacancies' 0.5 eV."}, "notes": ["Charges from +3 to −1 were calculated, in a supercell of 64 atoms whose images lie 10.3 Å apart. There, at one mean-value k-point, away from Γ, VASP relaxed nine defect structures with PBEsol, and then, with r²SCAN, the best at each charge that the defect held. A relaxation stops, often at its first step in the second functional, once it is predicted to gain under 4 meV more in the first or 8 meV in the second, and that gain is counted. One that runs out of steps may have up to 50 meV left. The size correction (after Kumagai and Oba) uses a static permittivity of 7.6 to 9.8 by axis.", "Where Ag has a partly filled d or f shell, its levels are less sure, since its structures and spins are r²SCAN's, and a hybrid too can misplace such a shell.", "Only its likeliest places were calculated, so a lower one may have been missed. Only the nearest neighbours are listed, so longer bonds may be left out.", "A shallow level's depth isn't the hybrid's own, since the model takes its mass and permittivity from the study in r²SCAN.", "The remaining notes are on the crystal's structure and ground state.", "A real form can lie above another if it is made at high pressure or temperature. DFT can also misrank two forms, as r²SCAN puts rutile above anatase, and hcp Co above bcc.", "r²SCAN puts Cu's and Ag's filled d levels too high, so such a compound's gap is typically 0.8 to 1.5 eV too narrow, and can close."], "caution": "Some of these results are doubtful; see the notes after them.", "values": {"host_band_gap_eV": 2.39, "stable_charges": [1, 0], "transition_levels": [{"charges": "+1/0", "above_valence_band_eV": 2.32, "below_conduction_band_eV": 0.07, "kind": "shallow donor"}]}, "structure": {"cell": {"a": 5.395, "b": 6.97, "c": 5.417}, "sites": [["Ag", "4a", 0.053, 0.135, 0], ["Al", "4a", 0.0643, 0.6245, -0.0002], ["O", "4a", 0.0313, 0.5682, 0.3145], ["O", "4a", 0.1217, 0.1735, 0.4355]], "relaxed_in": "r²SCAN", "starting_structure": "a measured one from the Crystallography Open Database"}, "ground_state": {"method": "r²SCAN", "program": "our DFT code", "energy_above_hull_meV_per_atom": 83, "magnetic_order": "none"}, "notes_on_the_results": {"notes": ["VASP then ran HSE06 on three of the defect's structures and on the perfect cell, with the atoms held. Those are the states that were stable in r²SCAN or might become so, and the hybrid hasn't tested any other charge. The valence-band top is the perfect cell's highest level, moved by r²SCAN's step from its k-point to the true top, and the gap of 2.4 eV is HSE06's by our DFT code.", "As the Fermi level rises through the gap, the defect's charge goes from +1 to 0. (+1/0) is shallow: no deeper state of its electron was found, and a hydrogen-like model with a calculated band mass of 0.39 free-electron masses binds it by roughly 0.069 eV. No negative state was found to be stable in the gap.", "Counting from the valence-band top, the study from r²SCAN's energies, in the same gap, has (+1/0) shallow, about 0.069 eV from the conduction-band bottom by a hydrogen-like model.", "At a charge of +1, it has 2 O at 2.07 to 2.11 Å, and one Ag atom has moved 1.4 Å away from it.", "In HSE06 some of the charge is in a band at a charge of 0, so that state is left out.", "These further numbers aren't settled. A state at a charge of 0 isn't counted, since some of the charge is in a band. If it is counted, then by HSE06's own states, at +2, +1 and 0, (+1/0) lies 0.22 eV inside the conduction band. The energy of so spread an electron depends on the cell. At its one k-point, the perfect crystal's lowest empty level lies 0.56 eV above the conduction-band bottom, and the electron gains up to 0.16 eV by exchange with itself.", "The remaining notes are on the crystal's structure and ground state.", "The crystal lies 83 meV per atom above another structure of this formula, a measured one (COD 1509232) in space group P6_3/mmc."]}, "run_times": {"this_property": ["Our DFT code, r²SCAN single point (16 atoms, 54 k-points): 9 s on 4 vCPUs (AMD EPYC).", "Our DFT code, HSE06 single point (16 atoms, 90 k-points): 58 s on 16 vCPUs (AMD EPYC).", "Our DFT code, r²SCAN single point with band energies (16 atoms, 108 k-points, bands at 4 k-points): 19 s on 4 vCPUs (AMD EPYC).", "Our DFT code, r²SCAN DFPT Γ-point phonons, permittivity and Born charges with their ground state (16 atoms, 96 k-points, further k-points of its own for the field's response): 84 s on 16 vCPUs (AMD EPYC).", "pydefect, finite-size charge corrections, 12 runs: 2 to 3 s each on 4 vCPUs (AMD EPYC), summing to 31 s.", "Its runs, timed or not, include those on the perfect crystal, and the semilocal search for the defect's structures."]}}